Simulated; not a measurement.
{"formula": "YPdPt2Ge2", "space_group": "P-3m1", "property": "plasma frequency and Fermi velocity", "method": {"name": "r²SCAN", "program": "The DFT code and BoltzTraP2 26.3.1", "known_error": "In our tests on 28 metals, its plasma frequencies missed the measured ones by 13% in the median and were mostly too high, most of all in the magnets Fe and FeSn, at 1.7 and 2.6 times the measured."}, "notes": ["BoltzTraP2 interpolated the bands from 238 irreducible k-points. The sums over the Fermi surface are at 300 K, without spin–orbit coupling. The plasma frequency is Drude's, unscreened. All electrons are taken to have one mean free path λ, which isn't calculated. Correlations that make electrons heavier are left out."], "values": {"plasma_frequency_eV": 4.98, "rms_fermi_velocity_1e5_m_per_s": 6.8, "resistivity_times_mean_free_path_1e-16_ohm_m2": 15.6, "lowest_plasma_frequency_eV": 1.77, "highest_plasma_frequency_eV": 5.97, "resistivity_times_mean_free_path_along_best_axis_1e-16_ohm_m2": 11.2, "resistivity_times_mean_free_path_along_worst_axis_1e-16_ohm_m2": 73.9}, "structure": {"cell": {"a": 4.277, "c": 6.694}, "sites": [["Y", "1a", 0, 0, 0], ["Pd", "1b", 0, 0, 0.5], ["Pt", "2d", "1/3", "2/3", 0.2887], ["Ge", "2d", "1/3", "2/3", 0.6975]], "relaxed_in": "r²SCAN", "starting_structure": "a calculated one from the Alexandria database"}, "ground_state": {"method": "r²SCAN", "program": "dft", "energy_above_hull_meV_per_atom": 29, "magnetic_order": "none"}, "notes_on_the_results": {"notes": ["The plasma frequency is 5.97 eV in the ab plane and 1.77 along c, with a root mean square of 4.98. On their own k-mesh, these sums have 0.36 states per eV and atom at the Fermi level.", "The resistivity times λ is 11.2 × 10⁻¹⁶ Ω m² in the ab plane and 73.9 along c, with a harmonic mean of 15.6."]}, "run_times": {"this_property": ["r²SCAN single point with band energies, 2 runs (6 atoms, 450 k-points): 15 s (bands at 94 k-points) and 21 s (bands at 238 k-points) on 4 vCPUs (AMD EPYC).", "r²SCAN single point with band energies (6 atoms, 450 k-points, bands at 320 k-points): 8 s on 16 vCPUs (AMD EPYC).", "BoltzTraP2, band interpolation and Boltzmann transport, 2 runs (6 atoms, 5 bands): 11 s (94 irreducible k-points) and 12 s (238 irreducible k-points) on 4 vCPUs (AMD EPYC).", "Together these used 6.1 vCPU-minutes."]}}